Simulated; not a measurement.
{"molecule": "Sr(C5Me5)2", "what": "The cross section and rate for the ionisation of bis(pentamethylcyclopentadienyl)strontium by electrons, with its polarisability, in the gas", "formula": "C20H30Sr", "ligands": {"C5Me5": "pentamethylcyclopentadienyl"}, "about": "Each species is calculated as one molecule in vacuum, in its lowest form found. Molecules are chosen to fill series, and some have never been made.", "series": ["The ions of SrX2, in the gas"], "method": {"structure": "The lowest form found of the neutral, a singlet, from starts that the learned potential OrbMol-v2 proposed. It was relaxed in ωB97X-D3(BJ), in PySCF.", "cross_section": "The binary-encounter-Bethe (BEB) model of Kim and Rudd (Phys. Rev. A 50, 3954), a formula with no fitted constant, on the binding and kinetic energies of Hartree–Fock orbitals from PySCF 2.15.1. Those are in def2-TZVP. The level with the largest share (74%) of the orbital that ωB97X-D3(BJ)'s ion lacks is moved to ωB97M-V's vertical ionisation energy, as is any that lies above that, and the others keep Hartree–Fock's energies, which are often too deep. The rates depend strongly on those levels, so they're rougher than the peak. It's the total over all the ions that a collision gives, but leaves out excitation followed by autoionisation. Orbitals of like energies are listed together. Atoms beyond Ne have that basis uncontracted, and SBKJC core potentials, after Huo and Kim (Chem. Phys. Lett. 319, 576). Ionisation from those cores is left out.", "on_G₀W₀'s_levels": "The same sum, on ωB97X-D3(BJ)'s orbitals in that basis, with their binding energies from PySCF's G₀W₀ (density-fitted, by analytic continuation), and with no level moved. Each estimates a band of the photoelectron spectrum, without spin–orbit coupling, though beyond about 20 eV a real band often breaks up into satellites. Levels that DFT puts deeper than 40 eV only keep DFT's energies, and are marked so. A level's make-up is Löwdin's, in the free atoms' orbitals.", "dipole_and_polarisability": "ωB97M-V without its VV10 term, in PySCF, with all electrons in x2c-TZVPPall and diffuse functions. The polarisability is the electronic part alone, from the dipole in small static fields."}, "checks_against_measurements": ["On 13 measured peak cross sections of main-group molecules (etchants, CO2 and halides of Si, Ga, Ge and Sn), BEB on Hartree–Fock's levels is off by a mean of 1.54 Å² (20.6%), and it misses the limits that were set beforehand (20% in values, 50% in their differences, and 85% of those with the right sign). Its mean signed error is -9.8%, and its largest is 3.71 Å². Its differences between related molecules are 38% off, and 10 of the 11 that are clearly not zero have the right sign. On those 13, BEB on G₀W₀'s levels is off by 22.7%, and misses the limits too. On 7 more (alcohols, oxides of nitrogen and C2H2), which are too few to judge, the two are off by 12.5% and 20.6%, or 16.1% and 19.5% with a rough value for SiMe4.", "The rates, and the cross sections away from the peak, aren't checked.", "On 240 measured photoelectron bands up to 20 eV, of 50 small closed-shell molecules with no metal (matched in order), G₀W₀ is off by a mean of 0.24 eV (1.6%) and at most 1.0 eV, which passes the limit of 3% that was set beforehand. On 58 measured first bands of closed shells, many with heavy atoms, G₀W₀ is off by a mean of 0.15 eV (1.3%) and at most 0.5 eV, which passes the limit of 3% that was set beforehand. Radicals' aren't checked.", "On 16 measured polarisabilities (of hydrides, halides, three metallocenes and OsO4), ωB97M-V is off by a mean of 0.31 Å³ (3.6%), which passes the limit of 6% that was set beforehand, as do its trends. It had no case like this one, so this counts as unchecked."], "vertical_ionisation_energy_eV": {"ωB97M-V": 6.82, "PBE0-D3(BJ)": 6.38, "r²SCAN-D4": 6.15, "B2GP-PLYP-D3(BJ)": 6.78}, "Hartree–Fock_orbitals_[binding_eV,kinetic_eV,electrons]": [[7.0, 30.4, 2, "moved to the ionisation energy"], [7.2, 30.0, 2], [7.4, 30.1, 2], [7.6, 29.9, 2], [11.8, 27.5, 2], [12.3, 29.5, 2], [12.3, 38.0, 8], [13.3, 39.4, 8], [14.0, 28.9, 4], [14.6, 27.0, 16], [15.3, 24.8, 8], [15.7, 29.7, 8], [16.2, 23.0, 4], [16.5, 31.5, 4], [18.4, 33.8, 8], [22.4, 40.3, 8], [25.6, 34.6, 6], [26.0, 36.2, 6], [27.8, 36.7, 8], [31.3, 37.5, 4], [305.0, 435.9, 40]], "BEB_cross_section_Å²": {"8 eV": 0.919, "10 eV": 3.32, "12 eV": 5.38, "15 eV": 9.71, "20 eV": 20.9, "30 eV": 36.9, "50 eV": 50.0, "70 eV": 52.3, "100 eV": 50.5, "200 eV": 39.5, "500 eV": 22.9, "1000 eV": 13.8}, "its_peak": {"eV": 71, "Å²": 52.3}, "BEB_rate_coefficient_for_Maxwellian_electrons_m³_per_s": {"kT = 2 eV": {"value": 3.5e-15, "with_the_methods'_highest_and_lowest_ionisation_energies": [3.5e-15, 4.2e-15]}, "kT = 3 eV": {"value": 1.8e-14, "with_the_methods'_highest_and_lowest_ionisation_energies": [1.8e-14, 2e-14]}, "kT = 5 eV": {"value": 8.7e-14, "with_the_methods'_highest_and_lowest_ionisation_energies": [8.7e-14, 9.2e-14]}, "kT = 10 eV": {"value": 3.9e-13, "with_the_methods'_highest_and_lowest_ionisation_energies": [3.9e-13, 4e-13]}}, "on_G₀W₀'s_levels": {"G₀W₀_levels_[binding_eV,kinetic_eV,electrons,make-up]": [[7.0, 32.0, 4, "88% C 2p"], [7.3, 31.6, 4, "86% C 2p"], [10.7, 28.8, 2, "77% C 2p, 20% H 1s"], [11.1, 39.4, 8, "83% C 2p"], [11.2, 27.6, 2, "74% C 2p, 22% H 1s"], [12.0, 40.5, 8, "88% C 2p"], [13.0, 29.6, 4, "60% C 2p, 38% H 1s"], [13.6, 27.9, 12, "61% C 2p, 36% H 1s"], [13.8, 26.8, 4, "62% C 2p, 35% H 1s"], [14.2, 25.5, 6, "65% C 2p, 31% H 1s"], [14.4, 24.4, 4, "69% C 2p, 26% H 1s"], [14.4, 30.9, 8, "64% C 2p, 26% H 1s"], [14.8, 25.5, 2, "77% C 2p"], [14.9, 29.2, 2, "76% C 2p"], [14.9, 32.5, 2, "77% C 2p"], [16.4, 33.5, 8, "71% C 2p"], [19.4, 41.3, 8, "41% C 2s, 36% C 2p"], [22.3, 35.8, 8, "46% C 2s, 28% H 1s"], [22.6, 37.2, 4, "53% C 2s, 30% H 1s"], [23.7, 37.2, 8, "59% C 2s, 22% C 2p"], [26.0, 38.1, 4, "72% C 2s"], [279.0, 435.5, 40, "99% C 1s", "DFT's"]], "BEB_cross_section_Å²": {"8 eV": 1.02, "10 eV": 3.4, "12 eV": 5.98, "15 eV": 12.4, "20 eV": 25.8, "30 eV": 44.2, "50 eV": 57.9, "70 eV": 59.9, "100 eV": 57.2, "200 eV": 44.3, "500 eV": 25.5, "1000 eV": 15.3}, "its_peak": {"eV": 68, "Å²": 59.9}, "BEB_rate_coefficient_for_Maxwellian_electrons_m³_per_s": {"kT = 2 eV": 3.9e-15, "kT = 3 eV": 2.1e-14, "kT = 5 eV": 1.1e-13, "kT = 10 eV": 4.7e-13}, "agreement": "Its first level, at 6.91 eV, is 1% above ωB97M-V's vertical ionisation energy. Its peak is 14% above that on Hartree–Fock's levels, and its rate at kT = 3 eV is 17% above theirs."}, "in_ωB97M-V": {"dipole_moment_D": 2.24, "mean_polarisability_Å³": 38.4}, "atoms_in_ωB97X-D3(BJ)_Å": "Sr 0.000 0.000 0.000; C 1.487 -2.859 1.815; C 0.753 -1.574 2.104; C 1.357 -0.309 2.350; C 2.838 -0.027 2.367; C 0.322 0.624 2.640; C 0.509 2.066 3.033; C -0.922 -0.065 2.572; C -2.276 0.532 2.862; C -0.656 -1.424 2.241; C -1.680 -2.525 2.126; H 1.761 -3.392 2.742; H 0.878 -3.559 1.218; H 2.425 -2.684 1.264; H 3.053 1.034 2.166; H 3.289 -0.269 3.345; H 3.382 -0.620 1.612; H 0.603 2.181 4.127; H -0.340 2.693 2.718; H 1.419 2.498 2.587; H -2.523 0.488 3.937; H -2.328 1.594 2.570; H -3.084 0.003 2.330; H -1.364 -3.313 1.423; H -2.658 -2.147 1.783; H -1.858 -3.022 3.096; C 2.569 2.612 -0.560; C 1.395 1.981 -1.263; C 0.048 2.441 -1.225; C -0.461 3.637 -0.463; C -0.723 1.611 -2.086; C -2.191 1.778 -2.389; C 0.146 0.637 -2.656; C -0.239 -0.408 -3.672; C 1.455 0.866 -2.146; C 2.701 0.104 -2.518; H 2.269 3.111 0.374; H 3.057 3.377 -1.190; H 3.342 1.870 -0.302; H -0.464 4.548 -1.087; H 0.161 3.854 0.419; H -1.495 3.493 -0.109; H -2.745 2.190 -1.529; H -2.669 0.824 -2.667; H -2.359 2.471 -3.232; H 0.395 -1.307 -3.603; H -1.287 -0.733 -3.557; H -0.139 -0.032 -4.705; H 3.227 0.568 -3.372; H 3.424 0.065 -1.687; H 2.479 -0.935 -2.812", "run_times": ["ωB97X-D3(BJ) relaxations of a neutral species, with its vibrations, and its single points in four functionals and with spin–orbit coupling, and its ions at that structure, its Hartree–Fock orbitals and its dipole in small fields, in PySCF (51 atoms): 6,517 s on 32 vCPUs (AMD EPYC).", "ωB97X-D3(BJ) single points of a neutral and its cation, with the neutral's Hartree–Fock orbitals and G0W0 levels, in PySCF (51 atoms): 2,999 s on 60 vCPUs (Intel Xeon)."]}